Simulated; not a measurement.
{"formula": "Ce4Si3S12", "space_group": "R3c", "property": "effective masses", "method": {"name": "r²SCAN without spin–orbit coupling or phonons, as the bare bands' conductivity masses, averaged over each edge's carriers at 300 K", "program": "The DFT code and BoltzTraP2 26.3.1"}, "notes": ["A carrier's mass is the harmonic mean over directions.", "The distance to the next band is the least at one k-point, among the states within 0.1 eV of the edge.", "A density-of-states mass is that of one band with both spins which would hold as many carriers.", "The moments are held in their order, which a real crystal may have lost at 300 K. Another order, even of nearly the same energy, can halve or double a heavy mass.", "Values are capped at 50 mₑ. A heavier mass is only rough, and the interpolation's noise can make it far too light.", "Coordinates of k are in the reciprocal axes of the conventional cell.", "The remaining notes are on the crystal's structure and ground state.", "A real form can lie above another if it is made at high pressure or temperature. DFT can also misrank two forms, as r²SCAN puts rutile above anatase, and hcp Co above bcc.", "r²SCAN leaves the 4f electron of trivalent Ce at the Fermi level, which can make an insulator a metal. A partly filled 4f shell has several states in r²SCAN, and a calculation can end in one that is up to 0.1 eV per atom above the lowest.", "r²SCAN can choose the wrong magnetic order, or give one to a crystal that really has none."], "caution": "Some of these results are doubtful; see the notes after them.", "values": {"electron_mass_mₑ": "over 50", "electron_masses_by_direction_mₑ": {"in the ab plane": "over 50", "along c": 27}, "electron_density_of_states_mass_mₑ": 18, "effective_density_of_conduction_states_at_300_K_per_cm3": 1.8e+21, "conduction_bottom_at": "zone-boundary point k = (0.5, 0.5, 0)", "distance_to_the_next_conduction_band_of_its_spin_eV": 0.0, "distance_to_the_conduction_bottom_of_the_other_spin_eV": 0.59, "hole_mass_mₑ": 45, "hole_masses_by_direction_mₑ": {"in the ab plane": "over 50", "along c": 16}, "hole_density_of_states_mass_mₑ": 11, "effective_density_of_valence_states_at_300_K_per_cm3": 8.7e+20, "valence_top_at": "Γ", "distance_to_the_next_valence_band_of_its_spin_eV": 0.0, "distance_to_the_valence_top_of_the_other_spin_eV": 1.08}, "structure": {"cell": {"a": 19.297, "c": 8.015}, "sites": [["Ce", "6a", 0, 0, 0], ["Ce", "18b", 0.0035, 0.2319, 0.2083], ["Si", "18b", 0.1476, 0.4671, 0.3233], ["S", "18b", 0.0014, 0.268, 0.8479], ["S", "18b", 0.083, 0.2013, 0.5072], ["S", "18b", 0.1256, 0.06, 0.75], ["S", "18b", 0.1534, 0.3811, 0.1696]], "relaxed_in": "r²SCAN", "starting_structure": "a measured one from the Crystallography Open Database"}, "ground_state": {"method": "r²SCAN", "program": "dft", "energy_above_hull_meV_per_atom": 13, "magnetic_order": "ferromagnetic", "kind_of_order_is_decided_in_this_method": false}, "notes_on_the_results": {"notes": ["The conduction band comes within 0.02 eV of its bottom at Γ too.", "Electrons, whose edge lies at the zone-boundary point k = (0.5, 0.5, 0): 320 mₑ in the ab plane and 26.7 along c, with a harmonic mean of 69. Their band comes within 0.02 eV of that edge at Γ, where the gap counts as direct. Their density-of-states mass, that of one band with both spins which would hold as many carriers as all their valleys do, is 17.5 mₑ. At the edge's own wavevector, the next band of its spin lies 0.01 eV higher. Among the states within 0.1 eV of the edge, that vertical distance falls to zero. The other spin's edge lies about 0.59 eV higher.", "Holes, whose edge lies at Γ: 440 mₑ in the ab plane and 16.2 along c, with a harmonic mean of 45.2. Their density-of-states mass, that of one band with both spins which would hold as many carriers as all their valleys do, is 10.6 mₑ. At the edge's own wavevector, the next band of its spin lies 0.06 eV lower. Among the states within 0.1 eV of the edge, that vertical distance falls to zero. The other spin's edge lies about 1.08 eV lower.", "The gap of these bands, 0.84 eV, is well under HSE06's, 3.00, so their edges may be other states than the real ones, or have other shapes.", "The conduction band may be cerium's 4f, which r²SCAN misplaces.", "The interpolation failed our checks on a uniform k-mesh of 80 points, so these masses are from one of 200, with any finer points near the band edges.", "The remaining notes are on the crystal's structure and ground state.", "The crystal lies 13 meV per atom above another structure of this formula, one built by analogy with a form of Gd₄Si₃S₁₂, in space group P2_1/c.", "The magnetic order is undecided, since the lowest states are too close to rank with confidence.", "Beside the open 4f shell of trivalent Ce, the gap in r²SCAN usually opens at the 4f levels, and one of this size was typically a third of HSE06's in our tests."], "on_the_method": {"known_error": "We have no test on magnets or on bands as narrow as its electrons' and holes', whose masses depend strongly on the functional, and whose real carriers often hop as small polarons."}}, "run_times": {"this_property": ["r²SCAN single point with band energies, 13 runs (38 atoms, 54 k-points, spin-polarised): from 19 min (bands at 14 k-points) to 52 min (bands at 160 k-points) on 16 vCPUs (AMD EPYC), summing to 6.3 h.", "BoltzTraP2, band interpolation and Boltzmann transport, 2 runs (38 atoms, 32 bands): 6 s (35 irreducible k-points) and 7 s (167 irreducible k-points) on 4 vCPUs (AMD EPYC).", "Together these used 101 vCPU-hours."]}}